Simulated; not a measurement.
{"formula": "RbZn2(BO3)Br2", "space_group": "R32", "property": "spin–orbit splittings at the band edges", "method": {"name": "r²SCAN with spin–orbit coupling", "program": "dft", "known_error": "In our tests on 11 semiconductors with no atom heavier than tellurium, r²SCAN's split-off energies were typically 5% under the measured ones (in Carrier and Wei, arXiv:cond-mat/0403409), while its gaps are usually too narrow, and its spin splittings have had only one test against measurement (Sakano et al., arXiv:1205.3005)."}, "notes": ["The bands, and so the gap, were made self-consistent with spin–orbit coupling, with no atom moved.", "Coordinates of k are in the reciprocal axes of the conventional cell.", "The remaining notes are on the crystal's structure and ground state.", "The gap in r²SCAN is typically 20 to 30% too narrow, by our tests."], "values": {"r²SCAN_gap_without_the_coupling_eV": 4.3, "r²SCAN_gap_with_the_coupling_eV": 4.3, "valence_top_at": "near k = (0.33, 0.33, 0)", "conduction_bottom_at": "Γ", "valence_spin_splitting_meV": 0, "conduction_spin_splitting_meV": 0, "conduction_spin_splitting_coefficient_α_eV_Å": "under 0.05"}, "measured": ["Measured: optical gap 5.79 eV (UV absorption edge)."], "structure": {"cell": {"a": 4.986, "c": 29.466}, "sites": [["Rb", "3a", 0, 0, 0], ["Zn", "6c", 0, 0, 0.1902], ["B", "3b", 0, 0, 0.5], ["O", "9e", 0.2759, 0, 0.5], ["Br", "6c", 0, 0, 0.2717]], "relaxed_in": "r²SCAN", "starting_structure": "a calculated one from the Open Quantum Materials Database"}, "ground_state": {"method": "r²SCAN", "program": "dft", "energy_above_hull_meV_per_atom": 0, "magnetic_order": "none"}, "notes_on_the_results": {"notes": ["Without the coupling, neither edge is a threefold level that lies clear of the other bands, so no split-off energy is given.", "Spins at the valence edge: the band's two branches lie within 1 meV of each other. The edge is a valley away from the k-points at which time reversal makes them meet, so it has no linear coefficient. Of such points the band comes nearest to the edge at Γ, 78 meV lower, near which its branches part by 2αk, with α of 0.28 eV Å along [0 0 1] and next to nothing across it.", "Spins at the conduction edge: the band's two branches lie within 1 meV of each other. Near Γ they have no splitting that is linear in k, or one with a coefficient under 0.05 eV Å."]}, "run_times": {"this_property": ["r²SCAN+SOC single point with band energies (9 atoms, 49 k-points, with a search for the band edges over many further k-points): 21 s on 16 vCPUs (AMD EPYC)."]}}